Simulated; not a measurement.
{"formula": "V3Mn4Fe", "space_group": "P4/mmm", "property": "magnetic moments under pressure", "method": {"name": "r²SCAN, from cells of slightly less and more volume with the shape and atoms relaxed, at 0 K", "program": "dft", "known_error": "In our tests of r²SCAN on three strongly magnetic metals, the net moment's fall with pressure was within 12% of the measured one in two of them, but three times too small in YFe₂, and in 29 crystals whose d ln m/d ln V was 1 or more, another meta-GGA found no magnetic order in half, and typically differed by a factor of two in the rest."}, "notes": ["r²SCAN can give V, Cr or Mn moments that are too large, or that the real metal lacks, and may then make it far too soft. In one test, on ten metals in which a third or more of the atoms were of those elements and had at least 1 μB, three bulk moduli were 24 to 43% below the measured ones, and the rest within 18%.", "The remaining notes are on the crystal's structure and ground state.", "r²SCAN puts the magnetic metals Cr, Fe and Co too low in energy beside many of their compounds, so one that has been made can seem unstable, most of all where that element is among its competing phases.", "r²SCAN can give a metal moments that are too large, or that the real one lacks, and can choose the wrong order.", "r²SCAN's large moments on V made several metals' volumes over 5% too large in our tests."], "structure": {"cell": {"a": 2.984, "c": 11.738}, "sites": [["V", "1a", 0, 0, 0], ["V", "2g", 0, 0, 0.254], ["Mn", "2h", 0.5, 0.5, 0.1255], ["Mn", "2h", 0.5, 0.5, 0.3733], ["Fe", "1b", 0, 0, 0.5]], "relaxed_in": "r²SCAN", "starting_structure": "a calculated one from the Alexandria database"}, "values": {"log_moment_slope_with_log_volume": 1.68, "hydrostatic_bulk_modulus_GPa": 89.0}, "ground_state": {"method": "r²SCAN", "program": "dft", "energy_above_hull_meV_per_atom": 60, "magnetic_order": "ferrimagnetic"}, "notes_on_the_results": {"notes": ["With 2% less and more volume (steps of 0.02 in ln V), and the shape and atoms relaxed, in the same magnetic order, the pressure changes by +1.89 and −1.67 GPa, which is a bulk modulus of 89.0 GPa. Each 1% of volume changes a by 0.41% and c by 0.18%.", "The integral of the spin density's size, which is 2.71 μB per atom, changes by −3.44% when squeezed and by +3.29% when stretched, so d ln m/d ln V is 1.68. The net moment changes by −0.141 and +0.139 μB per formula unit."]}, "run_times": {"this_property": ["r²SCAN relaxation in a fixed cell, 7 runs (8 atoms, 864 k-points, spin-polarised): from 12 s (3 steps) to 34 s (2 steps) on 16 vCPUs, summing to 2.4 min."]}}